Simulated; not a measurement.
{"formula": "SrNiRuO6", "space_group": "C2", "property": "surface energy and band edges", "of": {"face": "(0 0 1)", "termination": "half a plane of Sr, with 3 O at 1.64 Å beneath it as cut"}, "method": {"name": "r²SCAN+U (U = 2.4 eV on Ni) on a slab, with HSE06 for the band edges that are marked so", "program": "dft", "known_error": "Magnets with a gap are untested, and on ten faces of other crystals ionisation energies were on average 0.8 eV too low in r²SCAN and 0.4 eV off in HSE06, and up to 1.7 and 1.1 too low. No slab in those tests had a U."}, "notes": ["The slab was started in the crystal's magnetic order, and no other was tried at the face.", "The moments are sizes, for each element's outermost atoms, however deep those lie. Each is within a sphere whose radius is about 0.4 of its atom's shortest bond, so a change in that bond at the face changes the value by that alone.", "The cut leaves half of one plane on each side, and a face that ends in a whole plane can have very different values.", "The cut breaks 13.9 Sr–O (2.48 to 2.55 Å) bonds per nm², for the two new faces together.", "With a U, the d or f electrons at a face may have several states, and no other was sought.", "The slab is bare and stoichiometric. A learned potential (PET-OMat) chose its cut and starting positions, from which r²SCAN+U relaxed it, with its middle held. A reconstruction may have been missed.", "The remaining notes are on the crystal's structure and ground state.", "r²SCAN+U can choose the wrong magnetic order, or give one to a crystal that really has none."], "caution": "Some of these results are doubtful; see the notes after them.", "values": {"surface_energy_J_per_m2": 0.88, "ionisation_energy_eV": 3.41, "electron_affinity_eV": 3.21, "ionisation_energy_hse06_eV": 4.42, "electron_affinity_hse06_eV": 3.02, "gap_at_face_eV": 0.2, "tensile_surface_stress_averaged_over_directions_N_per_m": -1.2, "outer_atoms_move_out_from_slab_middle_A": {"Sr": -0.49}, "moment_within_spheres_of_topmost_atoms_μB": {"Ru": 0.9}, "their_moment_within_spheres_in_the_crystal_μB": {"Ru": 0.95}}, "structure": {"cell": {"a": 4.941, "b": 8.76, "c": 5.373, "beta": 91.28}, "sites": [["Sr", "2a", 0, 0, 0], ["Ni", "2b", 0, 0.3349, 0.5], ["Ru", "2b", 0, 0.6626, 0.5], ["O", "4c", 0.1197, 0.4965, 0.3062], ["O", "4c", 0.1898, 0.8134, 0.3028], ["O", "4c", 0.1877, 0.1983, 0.3045]], "relaxed_in": "r²SCAN+U (U = 2.4 eV on Ni)", "starting_structure": "a calculated one from the Alexandria database", "slab": {"atoms": 54, "thickness_A": 16.1, "surface_cell": {"a": 4.94, "b": 8.76, "gamma": 90.0}}}, "ground_state": {"method": "r²SCAN+U", "program": "dft", "energy_above_hull_meV_per_atom": 74, "magnetic_order": "ferromagnetic", "kind_of_order_is_decided_in_this_method": false}, "notes_on_the_results": {"notes": ["The band edges in HSE06 rest on its gap for the crystal, of 1.40 eV. If this gap lies between the filled and the empty d levels of Ni, HSE06 may overstate it, since in pyrite it sets such levels over 1 eV farther apart than GW does (Zhang and Jiang, 2021, Front. Chem. 9, 747972).", "The remaining notes are on the crystal's structure and ground state.", "The magnetic order is undecided, since the lowest states are too close to rank with confidence.", "The crystal has moments on Ru, which has no U, and in our tests on such compounds so narrow a gap in r²SCAN+U was typically a seventh of HSE06's.", "The ground state leaves out spin–orbit coupling, which is strong on Ru, and can change or remove the moments, and with them the order and any gap."]}, "run_times": {"this_property": ["The learned potential PET-OMat, first guess at the structure, which DFT may not use (9 atoms): 8 s on 4 vCPUs (AMD EPYC).", "The learned potential PET-OMat, screening and relaxations of candidate slabs, 3 runs (at most 96 atoms): from 2.1 min (1 face) to 7.5 min (14 faces) on 16 vCPUs (Intel Xeon), summing to 12 min.", "r²SCAN+U single point, 22 runs (spin-polarised): from 30 s (18 atoms, 168 k-points) to 37 min (108 atoms, 48 k-points, cell with vacuum) on 16 vCPUs, summing to 3.2 h.", "r²SCAN+U single point (9 atoms, 240 k-points, spin-polarised): 93 s on 4 vCPUs (Intel Xeon).", "r²SCAN+U relaxation in a fixed cell, 11 runs (spin-polarised, cell with vacuum): from 51 s (54 atoms, 15 k-points, 5 steps) to 68 min (108 atoms, 20 k-points, 18 steps) on 16 vCPUs, summing to 2.7 h.", "HSE06 single point with band energies (9 atoms, 80 k-points, bands at 9 k-points, spin-polarised): 74 s on 16 vCPUs (Intel Xeon).", "r²SCAN+U single point with band energies, 2 runs (9 atoms, bands at 1 k-point, spin-polarised): 29 s (80 k-points) and 55 s (192 k-points) on 4 vCPUs (Intel Xeon).", "r²SCAN+U single point with band energies (54 atoms, 24 k-points, bands at 22 k-points, spin-polarised, cell with vacuum): 2.9 min on 16 vCPUs (Intel Xeon).", "HSE06 single point, 4 runs (spin-polarised, cell with vacuum): from 5.4 min (36 atoms, 8 k-points) to 13 min (72 atoms, 6 k-points) on 16 vCPUs (Intel Xeon), summing to 35 min.", "Together these used 108 vCPU-hours.", "These runs were for 4 cuts of its faces together."]}}